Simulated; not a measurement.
{"formula": "MgAlF5", "space_group": "P2_12_12_1", "property": "refractive index and optical absorption", "method": {"name": "r²SCAN by independent particles, moved to HSE06's gap, without excitons, local fields, phonons or spin–orbit coupling", "program": "dft", "known_error": "In our tests on 54 crystals with direct gaps over 1.2 eV, it missed the refractive index measured below the gap by 3% on average, while Abbe numbers were about a quarter too high, and absorption near the edge was often only half the measured."}, "notes": ["The onsets rest on HSE06's gap, which is too narrow in such halides, and leave out excitons, which lower a real edge and so take back part of that error. In our tests on five, that gap lay from 1.5 eV under the measured edge of absorption to 0.3 above it.", "The remaining notes are on the crystal's structure and ground state.", "The gap of a halide in r²SCAN is typically 25 to 35% too narrow, by our tests."], "caution": "The crystal's structure or ground state is in some doubt; see the notes after the results.", "values": {"refractive_index_at_long_wavelengths": 1.38, "electronic_permittivity": 1.91, "refractive_index_at_589_nm": 1.39, "refractive_index_at_589_nm_by_polarisation": {"along a": 1.38, "along b": 1.39, "along c": 1.39}, "birefringence_at_long_wavelengths": 0.004, "birefringence_at_589_nm": 0.004, "abbe_number": 140, "onset_of_direct_absorption_at_1_per_μm_eV": 9.91, "onset_above_band_gap_eV": 0.17, "onset_of_direct_absorption_at_10_per_μm_eV": 10.57, "direct_absorption_at_589_nm_per_μm": 0, "efficiency_of_an_ideal_solar_cell_0.5_μm_thick_by_direct_absorption_percent": 0.0}, "structure": {"cell": {"a": 4.617, "b": 5.283, "c": 12.122}, "sites": [["Mg", "4a", 0.2298, 0.1564, 0.3848], ["Al", "4a", 0.2309, 0.8492, 0.6048], ["F", "4a", 0.0483, 0.8337, 0.4562], ["F", "4a", 0.0683, 0.5601, 0.6349], ["F", "4a", 0.0714, 0.5328, 0.8612], ["F", "4a", 0.1011, 0.1205, 0.2338], ["F", "4a", 0.102, 0.8644, 0.0487]], "relaxed_in": "r²SCAN", "starting_structure": "a guess, made by putting other elements into another crystal's structure, and relaxing or resizing it with learned potentials"}, "ground_state": {"method": "r²SCAN", "program": "dft", "energy_above_hull_meV_per_atom": 53, "magnetic_order": "none"}, "notes_on_the_results": {"notes": ["Every transition is moved up by 1.41 eV, which makes the least direct gap 9.74 eV, as in HSE06. That is also its band gap.", "The transition across r²SCAN's least direct gap, at Γ, is forbidden or nearly so: its Kane energy 2|p|²/m is under 0.01 eV. The first transition at that point whose mean Kane energy is 1 eV or more lies 0.17 eV higher.", "Some polarisation reaches 1 per μm at 9.87 eV, and at 9.96 eV all of them do, a spread of 0.10 eV. By axis, it is first reached at 9.87 eV along a, 9.96 eV along b and 9.91 eV along c.", "The remaining notes are on the crystal's structure and ground state.", "Another structure of this formula, one built by analogy in space group C2/c, lies 16 meV per atom below the crystal."]}, "run_times": {"this_property": ["HSE06 single point with band energies (28 atoms, 18 k-points, bands at 6 k-points): 22 s on 16 vCPUs (AMD EPYC).", "r²SCAN single point with independent-particle optics (28 atoms, 60 k-points, 30-point k-mesh for the optics, 180 bands, k·p interpolation between the k-points): 3.5 min on 4 vCPUs (Intel Xeon).", "r²SCAN single point with independent-particle optics (28 atoms, 60 k-points, 1 k-point for the optics, 59 empty bands): 72 s on 4 vCPUs (Intel Xeon).", "Together these used 25 vCPU-minutes."]}}